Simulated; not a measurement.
{"formula": "Ga2AsP", "space_group": "P-4m2", "property": "point defect", "of": {"defect": "P on As's site"}, "method": {"name": "HSE06 supercell at one k-point, with the atoms held where r²SCAN left them after a search in PBEsol, and corrected for its size", "program": "VASP 6.6.1, with our DFT code for the band gap and the permittivities, and pydefect 0.10.1 for the correction", "known_error": "This sort of defect wasn't checked systematically, but donors' levels deeper than 0.1 eV were 0.3 eV from measured ones on average, and anion vacancies' 0.5 eV."}, "notes": ["VASP then ran HSE06 on one of the defect's structures and on the perfect cell, with the atoms held. Those are the states that were stable in r²SCAN or might become so, and the hybrid hasn't tested any other charge. The valence-band top is the perfect cell's highest level, moved by r²SCAN's step from its k-point to the true top, and the gap of 1.9 eV is HSE06's by our DFT code.", "An electron that might trap itself beside it wasn't sought. Only the nearest neighbours are listed, so longer bonds may be left out.", "The remaining notes are on the crystal's structure and ground state.", "The gap in r²SCAN is typically 20 to 30% too narrow, by our tests."], "caution": "Some of these results are doubtful; see the notes after them.", "values": {"host_band_gap_eV": 1.89, "stable_charges": [0], "transition_levels": []}, "structure": {"cell": {"a": 3.929, "c": 5.559}, "sites": [["Ga", "2g", 0, 0.5, 0.2585], ["As", "1a", 0, 0, 0], ["P", "1c", 0.5, 0.5, 0.5]], "relaxed_in": "r²SCAN", "starting_structure": "an ordered model of a disordered alloy, made by putting other elements into a structure from the Materials Project or the Crystallography Open Database and relaxing it with the learned potential PET-OMat"}, "ground_state": {"method": "r²SCAN", "program": "our DFT code", "energy_above_hull_meV_per_atom": 8, "magnetic_order": "none"}, "notes_on_the_results": {"notes": ["Charges from +2 to −2 were calculated, in a supercell of 48 atoms whose images lie 10.4 Å apart. There, at one mean-value k-point, away from Γ, VASP relaxed 13 defect structures with PBEsol, and then, with r²SCAN, the best at each charge that the defect held. A relaxation stops, often at its first step in the second functional, once it is predicted to gain under 4 meV more in the first or 8 meV in the second, and that gain is counted. One that runs out of steps may have up to 50 meV left. The size correction (after Kumagai and Oba) uses a static permittivity of 12.3.", "The defect is neutral at every Fermi level, with no level found in the gap. No positive state was found to be stable in the gap. No negative state was found to be stable in the gap.", "Counting from the valence-band top, the study from r²SCAN's energies, in the same gap, has no level in the gap.", "At a charge of 0, it has 4 Ga at 2.37 Å, where As had 4 Ga at 2.43 Å.", "Another form of this crystal is 4 meV per atom lower, so this one may be unstable to a distortion that this supercell can't hold."]}, "run_times": {"this_property": ["Our DFT code, r²SCAN single point (4 atoms, 96 k-points): 5 s on 4 vCPUs (AMD EPYC).", "Our DFT code, HSE06 single point with band energies (4 atoms, 108 k-points, bands at 1 k-point): 13 s on 16 vCPUs (AMD EPYC).", "Our DFT code, r²SCAN single point with band energies (4 atoms, 216 k-points, bands at 4 k-points): 7 s on 4 vCPUs (AMD EPYC).", "Our DFT code, r²SCAN DFPT Γ-point phonons, permittivity and Born charges with their ground state (4 atoms, 245 k-points, 1,183-point k-mesh for the density and further k-points of its own for the field's response): 41 s on 4 vCPUs (AMD EPYC).", "pydefect, finite-size charge corrections, 13 runs: 2 s each on 4 vCPUs (AMD EPYC), summing to 26 s.", "Its runs, timed or not, include those on the perfect crystal, and the semilocal search for the defect's structures."]}}